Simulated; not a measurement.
{"formula": "Ca2CuAl4Ge2", "space_group": "I4/mmm", "property": "optical response and colour of a metal", "method": {"name": "r²SCAN", "program": "dft", "known_error": "In our tests on 21 metals, its reflectance near 633 nm missed the measured one by 4 percentage points in the median, but by 19 to 28 in copper, TiN and AuAl₂, and in an earlier test by 38 in VN."}, "notes": ["The spectrum is that of independent particles, without local fields or spin–orbit coupling. The free electrons' damping isn't calculated, but taken as 0.1 eV. The transitions between bands are smeared by 0.1 eV, and their lifetimes, which would smooth peaks and dips, are left out.", "A reflectance is a flat surface's at normal incidence, and the colour is that of its mirror reflection in daylight. They and ε are means over polarisations. The film is free-standing and has that mean ε, and the sunlight is AM1.5G. The sphere is far smaller than the wavelength, and a value for a range is a mean over photon energy.", "The lowest plasmon is taken as the first energy at which ε₁ rises through zero with an ε₂ under 2, or under 5 if that zero is sharp. The strongest peak of energy loss can lie far higher. Over 8 eV ε₁ often grazes zero, so the plasmon can be many eV wide, and another zero could have counted. Its energy hasn't been tested against measurement."], "values": {"unscreened_plasma_energy_of_free_electrons_eV": 3.84, "least_unscreened_plasma_energy_over_polarisations_eV": 2.62, "polarisation_of_plasmon_and_onset": "across c", "lowest_plasmon_eV": 14.67, "interband_onset_eV": null, "reflectance_percent": {"450 nm": 57, "550 nm": 49, "633 nm": 48, "650 nm": 47}, "permittivity_at_633_nm": {"ε1": 15, "ε2": 19}, "interband_ε2": {"0.5 eV": 13, "0.75 eV": 9.0, "1 eV": 13, "1.25 eV": 16, "1.5 eV": 12, "2 eV": 19, "3 eV": 25, "5 eV": 7.8}, "colour_CIELAB": {"L*": 76, "a*": 1, "b*": -8, "C*": 8}, "sunlight_absorbed_by_an_opaque_piece_percent": 50, "daylight_through_a_10_nm_film_percent": 19, "width_of_hyperbolic_range_eV": 0.0, "absorption_of_a_small_sphere_in_water_um2_per_um3": {"400 to 700 nm": 8.4, "700 to 1350 nm": 5.0}, "mean_interband_ε2_from_800_to_2500_nm": 12}, "structure": {"cell": {"a": 4.214, "c": 19.692}, "sites": [["Ca", "4e", 0, 0, 0.1878], ["Cu", "2a", 0, 0, 0], ["Al", "8g", 0, 0.5, 0.0678], ["Ge", "4e", 0, 0, 0.3466]], "relaxed_in": "r²SCAN", "starting_structure": "a calculated one, made by putting other elements into a structure from the Materials Project or the Crystallography Open Database and relaxing it with the learned potential PET-OMat"}, "ground_state": {"method": "r²SCAN", "program": "dft", "energy_above_hull_meV_per_atom": 29, "magnetic_order": "none"}, "notes_on_the_results": {"notes": ["The free electrons' plasma energy is 3.84 eV (4.3 across c and 2.6 along c). The plasmon is given for light polarised across c, where the crystal conducts best. That polarisation's ε₁ first rises through zero at 0.89 eV, but with an ε₂ of 13 that is too damped to count as a plasmon. The lowest zero that is sharp, or has little loss, is the plasmon at 14.67 eV.", "Up to 8 eV, the mean ε₂ of the transitions between bands has a local peak of 31 at 2.6 eV. For light polarised across c, the ε₂ of the transitions between bands is already over 1 at 0.3 eV, the lowest energy that is looked at, so no onset is given. A clear window, in which it stays under 1 just above the plasmon, is looked for only where the plasmon lies under 5 eV.", "At 633 nm, depending on the polarisation, it reflects 46% across c and 51% along c, a contrast of 5 points.", "Between 0.5 and 5 eV, a small sphere of it in water absorbs with its most prominent peak at 0.85 eV, where its cross-section for each volume is 5.8 μm² per μm³ and ε is −3.0 + 13i for the polarisation that absorbs most. By 5 eV that cross-section has risen further, to 55. The sphere's plasmon needs ε₁ near −3.5 and a small ε₂.", "From 2.91 eV to 3.67 eV, ε₁ is negative for one polarisation and positive for another, and that is the widest of several such stretches. But to count as hyperbolic it has to be larger in size than ε₂ in both, and no such range is 0.05 eV wide. Within that stretch it comes nearest at 3.36 eV, where ε is −9.1 + 20i across c and 4.4 + 17i along c."]}, "run_times": {"this_property": ["r²SCAN single point with independent-particle optics (9 atoms, 400 k-points, 200-point k-mesh for the optics, 102 bands, k·p interpolation between the k-points): 50 s on 4 vCPUs (AMD EPYC)."]}}